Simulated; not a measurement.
{"material": "amorphous SiO₂/largely crystalline HfO₂ with an oxide layer of 75% In and 25% Ge", "family": "dipole layers between amorphous silica and largely crystalline hafnia", "design": {"dopant": "Ge", "codopant": "In", "share": 75}, "added_cations_1e14_per_cm2": {"Ge": 1.81, "In": 5.44}, "method": "Learned potentials made this structure. NEP89 quenched the two films, and PET-MAD relaxed them, and then, with every mass set to 25 u, melted the middle of the stack at 5000 K, held it at 3200 K for 4.5 ps, cooled it to 1400 K in 9 ps and then to 100 K, and relaxed it. r²SCAN at 500 eV (PAW, Γ point, dipole correction) then relaxed it for up to 12 steps, towards 0.12 eV/Å. Atoms tagged 0 stayed where the potentials put them, and those tagged 2 moved as one body. The undoped stacks' and crystalline oxides' values were calculated beforehand in the DFT code, with the same PAW files. A threshold shift is the vacuum step of a blank, which is the same stack with a layer of HfO₂, less this stack's.", "check_against_measurements": "This method missed its check: for six elements, differences between mean shifts were 0.32 V off, where 0.25 was allowed and predicting no change gives 0.44. That supports a large change's direction, and not its size. The other quantities are unchecked. No measured shift was compared for Ge. No measured shift was compared for In.", "limits": "There is no silicon channel, gate metal or fixed charge, and the layer was put at the interface by hand. The potentials have no explicit long-range electrostatics. PET-MAD's energies favour large dipoles more than r²SCAN's do, so it probably exaggerates differences between layers. The slab's free faces can set its gap. The melt's height is fixed by an assumed volume for each oxide, which the added thickness mostly repeats.", "note": "This is one small glass. Its step scatters from glass to glass by 0.6 to 1.2 V, depending on the layer, so only the mean of many is a prediction. A state's shares are as the DFT code divides it among the atoms, and another division would give other shares.", "zero_of_the_shifts": "The blank only adds HfO₂ to HfO₂, which should shift nothing, yet its vacuum step lies 0.26 ± 0.05 V from that of the stack with no layer, for an unknown cause. So the zero of these shifts is unsure by about that much, and those from the blank were mostly more negative than the measured ones. This layer's mean shift is negative from the blank and positive from the stack with no layer, so the calculation doesn't show which way it moves a threshold.", "threshold_shift_of_all_cells_V": {"mean": -0.143, "standard_error": 0.076, "cells": 127, "mean_from_the_stack_with_no_layer": 0.118}, "r2SCAN": {"vacuum_step_hafnia_less_silica_eV": -1.625, "slab_gap_eV": 3.293, "highest_filled_state_shares": {"O": 0.94, "Si": 0.06, "Hf": 0.0, "Ge": 0.0, "In": 0.0}, "lowest_empty_state_shares": {"O": 0.56, "Si": 0.03, "Hf": 0.04, "Ge": 0.02, "In": 0.35}, "threshold_shift_V": 0.007, "largest_force_left_eV_per_angstrom": 0.099, "dopants": {"Ge": {"effective_coordination_number": 4.15, "oxygen_bond_angstrom": 1.778, "share_of_its_oxygens_on_Si": 0.11, "share_of_its_oxygens_on_Hf": 0.44}, "In": {"effective_coordination_number": 4.52, "oxygen_bond_angstrom": 2.096, "share_of_its_oxygens_on_Si": 0.43, "share_of_its_oxygens_on_Hf": 0.43}}, "Si_O_Si_bridges": 42, "oxygens_on_one_Si": 11, "O_O_bonds": 0}, "structure_from_the_learned_potentials": {"cell_angstrom": [10.5, 10.5, 29.0], "elements": "O O O O Si O Si O O O O O Si O O Si Si Si O Si Si O O O Si O Si O O Si O O O Si O O O O O Si Si O O Si O O O O O Si Si O O O O O O Si Si O Si O O O Si Si O O Si O O Si O O Hf Hf O O O O O O O O O Hf Hf O Hf O Hf Hf Hf Hf O O Hf O Hf O O O O O O O O Hf Hf O Hf Hf Hf O O O Hf O O O O O O Hf O Hf O O O O O O Hf Hf O O O Hf O O O O Hf Hf O O O Ge O O O In In In O In O In O In O O O O Ge", "tags": "101100001101111010111001000011101101111100010001011101000000111001010010112112121122211212111222212212111212222211222221211211111212212111122212111111111111111111111", "positions_angstrom": [[4.47, 8.33, 12.92], [8.443, 6.073, 7.777], [6.317, 6.993, 14.97], [5.399, 0.029, 11.857], [9.724, 2.888, 8.258], [2.887, 0.908, 7.963], [4.263, 3.494, 6.931], [10.034, 6.24, 5.767], [0.766, 9.246, 10.065], [0.082, 0.265, 12.216], [4.219, 4.968, 6.264], [9.175, 6.279, 10.514], [3.606, 1.751, 9.146], [2.74, 6.467, 12.972], [0.083, 5.777, 12.856], [7.697, 0.242, 5.788], [6.247, 5.697, 15.981], [8.454, 5.959, 6.144], [6.929, 1.904, 10.917], [1.607, 5.296, 13.24], [3.156, 7.819, 12.151], [3.634, 6.554, 8.125], [2.22, 6.694, 5.961], [8.737, 3.386, 12.124], [1.938, 1.7, 6.876], [7.77, 4.581, 5.554], [6.352, 8.117, 6.048], [4.83, 7.526, 5.903], [7.659, 4.259, 9.819], [6.096, 0.595, 10.51], [2.753, 1.327, 13.599], [3.028, 2.708, 6.175], [8.914, 8.76, 8.881], [8.75, 5.335, 9.231], [8.655, 2.882, 7.071], [9.154, 2.121, 9.607], [3.359, 7.402, 10.581], [2.024, 8.938, 12.245], [2.771, 1.911, 10.484], [8.164, 2.931, 10.676], [7.491, 9.409, 8.431], [9.236, 10.458, 5.344], [0.541, 7.594, 7.862], [0.557, 9.353, 11.674], [6.641, 9.567, 5.316], [3.904, 3.24, 8.523], [10.012, 4.357, 8.893], [6.883, 9.87, 9.841], [6.643, 8.289, 7.63], [4.403, 6.796, 9.515], [7.575, 7.692, 14.211], [5.091, 10.443, 14.464], [7.672, 0.173, 7.422], [9.97, 8.215, 12.096], [0.144, 10.117, 7.629], [0.609, 8.67, 5.461], [5.844, 3.1, 6.76], [0.024, 8.908, 8.71], [0.727, 7.261, 6.261], [7.322, 1.73, 5.236], [9.471, 6.696, 12.046], [6.97, 8.936, 13.363], [5.849, 6.494, 9.856], [1.306, 0.767, 5.704], [0.179, 10.134, 5.999], [5.496, 9.58, 13.16], [0.671, 2.4, 7.677], [4.98, 2.716, 13.533], [3.73, 6.478, 6.528], [7.495, 7.1, 5.502], [4.998, 0.996, 9.42], [7.357, 3.101, 6.142], [4.647, 7.125, 18.337], [0.494, 8.668, 17.265], [7.415, 7.079, 23.336], [1.141, 3.587, 19.645], [10.237, 8.897, 20.038], [8.562, 1.829, 23.764], [4.877, 3.575, 18.226], [8.889, 3.58, 21.951], [7.538, 1.787, 20.09], [6.978, 4.468, 15.23], [3.312, 5.325, 23.761], [0.915, 3.576, 21.758], [0.876, 8.828, 23.717], [1.209, 0.11, 19.637], [8.915, 1.831, 18.654], [8.564, 8.827, 23.764], [6.317, 3.524, 19.66], [6.163, 3.581, 21.751], [3.818, 8.99, 18.436], [3.766, 1.821, 18.193], [0.987, 6.979, 19.398], [7.415, 3.579, 23.337], [3.318, 8.832, 23.76], [6.122, 8.83, 23.705], [4.754, 8.831, 22.231], [10.227, 3.443, 18.093], [10.006, 8.829, 22.242], [3.317, 1.829, 23.76], [9.62, 7.01, 18.235], [3.634, 3.579, 21.943], [2.321, 3.613, 17.775], [2.273, 5.332, 19.842], [2.043, 6.434, 17.598], [3.638, 7.08, 21.951], [2.468, 0.079, 17.987], [4.754, 1.831, 22.23], [7.418, 0.078, 23.337], [0.873, 1.83, 23.719], [10.006, 1.83, 22.243], [2.168, 3.578, 23.341], [6.411, 0.045, 19.64], [10.291, 0.34, 18.255], [8.887, 7.082, 21.946], [6.117, 5.33, 23.708], [2.168, 7.079, 23.342], [6.164, 7.078, 21.749], [0.916, 7.082, 21.757], [4.977, 5.278, 20.084], [3.637, 0.082, 21.944], [10.243, 5.256, 19.961], [7.835, 0.178, 18.095], [2.172, 0.079, 23.342], [1.431, 8.054, 14.963], [6.276, 6.96, 19.593], [4.589, 5.54, 16.228], [10.296, 1.906, 20.179], [5.029, 1.793, 20.046], [0.87, 5.333, 23.709], [3.356, 8.78, 16.414], [8.56, 5.332, 23.76], [4.751, 5.329, 22.233], [3.695, 5.258, 18.351], [6.122, 1.832, 23.704], [5.072, 8.885, 20.131], [7.514, 5.333, 19.828], [8.8, 5.117, 18.231], [7.485, 8.581, 19.4], [8.89, 0.079, 21.951], [0.916, 0.078, 21.762], [6.165, 0.078, 21.751], [9.186, 9.09, 18.327], [10.002, 5.332, 22.236], [7.683, 3.37, 18.098], [3.909, 1.857, 16.207], [1.917, 3.965, 12.469], [4.25, 1.496, 14.575], [8.689, 8.131, 15.282], [6.986, 6.042, 17.429], [2.236, 8.663, 19.66], [8.589, 4.117, 14.042], [0.825, 3.82, 16.246], [3.472, 2.706, 12.156], [5.033, 0.105, 18.172], [10.339, 7.098, 15.923], [10.226, 2.901, 14.712], [3.062, 6.821, 15.585], [1.749, 5.198, 14.887], [0.694, 1.304, 13.804], [1.013, 0.418, 15.618], [9.642, 5.19, 16.169], [8.212, 6.557, 13.123], [2.313, 1.883, 19.739], [1.68, 9.464, 16.186]]}, "structure_after_r2SCAN": {"cell_angstrom": [10.5, 10.5, 29.0], "elements": "O O O O Si O Si O O O O O Si O O Si Si Si O Si Si O O O Si O Si O O Si O O O Si O O O O O Si Si O O Si O O O O O Si Si O O O O O O Si Si O Si O O O Si Si O O Si O O Si O O Hf Hf O O O O O O O O O Hf Hf O Hf O Hf Hf Hf Hf O O Hf O Hf O O O O O O O O Hf Hf O Hf Hf Hf O O O Hf O O O O O O Hf O Hf O O O O O O Hf Hf O O O Hf O O O O Hf Hf O O O Ge O O O In In In O In O In O In O O O O Ge", "tags": "101100001101111010111001000011101101111100010001011101000000111001010010112112121122211212111222212212111212222211222221211211111212212111122212111111111111111111111", "positions_angstrom": [[4.412, 8.26, 12.866], [8.443, 6.073, 7.777], [6.129, 6.818, 14.859], [5.404, -0.038, 11.863], [9.724, 2.888, 8.258], [2.887, 0.908, 7.963], [4.263, 3.494, 6.931], [10.034, 6.24, 5.767], [0.856, 9.116, 10.028], [-0.034, 0.211, 11.962], [4.219, 4.968, 6.264], [8.973, 6.258, 10.504], [3.599, 1.748, 9.132], [2.675, 6.386, 12.96], [0.023, 5.751, 12.639], [7.697, 0.242, 5.788], [5.946, 5.44, 15.743], [8.454, 5.959, 6.144], [6.927, 1.844, 10.913], [1.486, 5.199, 13.036], [3.076, 7.759, 12.135], [3.634, 6.554, 8.125], [2.22, 6.694, 5.961], [8.657, 3.439, 12.025], [1.938, 1.7, 6.876], [7.77, 4.581, 5.554], [6.352, 8.117, 6.048], [4.83, 7.526, 5.903], [7.606, 4.181, 9.695], [6.076, 0.55, 10.516], [2.623, 1.181, 13.341], [3.028, 2.708, 6.175], [8.918, 8.787, 8.914], [8.703, 5.297, 9.203], [8.655, 2.882, 7.071], [9.152, 2.096, 9.583], [3.276, 7.343, 10.574], [1.923, 8.853, 12.28], [2.694, 1.858, 10.419], [8.121, 2.895, 10.606], [7.491, 9.409, 8.431], [9.236, 10.458, 5.344], [0.541, 7.594, 7.862], [0.5, 9.27, 11.596], [6.641, 9.567, 5.316], [3.904, 3.24, 8.523], [10.012, 4.357, 8.893], [6.838, 9.823, 9.831], [6.643, 8.289, 7.63], [4.347, 6.736, 9.541], [7.43, 7.605, 14.304], [4.968, 10.345, 14.44], [7.672, 0.173, 7.422], [9.853, 8.202, 12.003], [0.144, 10.117, 7.629], [0.609, 8.67, 5.461], [5.844, 3.1, 6.76], [0.024, 8.908, 8.71], [0.727, 7.261, 6.261], [7.322, 1.73, 5.236], [9.354, 6.689, 12.006], [6.903, 8.88, 13.464], [5.765, 6.384, 9.933], [1.306, 0.767, 5.704], [0.179, 10.134, 5.999], [5.434, 9.499, 13.153], [0.671, 2.4, 7.677], [4.829, 2.605, 13.501], [3.73, 6.478, 6.528], [7.495, 7.1, 5.502], [4.978, 0.994, 9.446], [7.357, 3.101, 6.142], [4.261, 6.775, 18.01], [0.298, 8.334, 17.134], [7.04, 6.702, 22.971], [0.769, 3.228, 19.32], [9.845, 8.528, 19.643], [8.188, 1.453, 23.399], [4.511, 3.219, 17.9], [8.514, 3.204, 21.586], [7.161, 1.418, 19.704], [6.693, 4.242, 14.989], [2.938, 4.949, 23.396], [0.541, 3.2, 21.393], [0.501, 8.452, 23.352], [0.748, -0.309, 19.26], [8.529, 1.478, 18.262], [8.19, 8.451, 23.399], [5.957, 3.171, 19.31], [5.789, 3.205, 21.386], [3.459, 8.629, 18.155], [3.382, 1.466, 17.946], [0.607, 6.696, 19.09], [7.041, 3.202, 22.972], [2.944, 8.456, 23.395], [5.748, 8.454, 23.34], [4.38, 8.455, 21.866], [9.871, 3.111, 17.748], [9.632, 8.453, 21.877], [2.943, 1.453, 23.395], [9.31, 6.634, 17.898], [3.26, 3.202, 21.578], [1.979, 3.274, 17.516], [1.9, 4.988, 19.512], [1.663, 6.071, 17.242], [3.264, 6.703, 21.586], [2.082, -0.295, 17.655], [4.38, 1.454, 21.865], [7.044, -0.299, 22.972], [0.499, 1.454, 23.354], [9.631, 1.454, 21.878], [1.793, 3.201, 22.976], [6.068, -0.326, 19.266], [9.862, -0.021, 17.836], [8.513, 6.706, 21.581], [5.743, 4.953, 23.343], [1.793, 6.702, 22.976], [5.79, 6.701, 21.384], [0.542, 6.705, 21.392], [4.623, 4.925, 19.724], [3.263, -0.295, 21.579], [9.865, 4.886, 19.638], [7.417, -0.15, 17.678], [1.798, -0.298, 22.977], [1.093, 7.806, 14.756], [5.931, 6.606, 19.229], [4.304, 5.251, 15.916], [9.892, 1.519, 19.8], [4.656, 1.44, 19.711], [0.496, 4.957, 23.344], [3.096, 8.508, 16.109], [8.186, 4.955, 23.395], [4.377, 4.952, 21.868], [3.328, 4.904, 18.04], [5.747, 1.455, 23.339], [4.752, 8.51, 19.776], [7.169, 4.965, 19.544], [8.457, 4.769, 17.977], [7.134, 8.231, 18.962], [8.516, -0.298, 21.586], [0.542, -0.298, 21.396], [5.791, -0.298, 21.386], [8.754, 8.73, 17.762], [9.627, 4.956, 21.871], [7.318, 3.052, 17.753], [3.406, 1.612, 15.97], [1.855, 3.96, 12.16], [4.038, 1.335, 14.423], [8.406, 7.994, 15.572], [6.632, 5.745, 17.223], [1.904, 8.314, 19.397], [8.416, 3.947, 13.975], [0.588, 3.546, 15.985], [3.408, 2.684, 12.055], [4.644, -0.242, 17.858], [10.189, 6.735, 15.776], [10.035, 2.645, 14.478], [2.829, 6.595, 15.305], [1.518, 4.954, 14.662], [0.581, 1.125, 13.602], [0.69, 0.103, 15.341], [9.332, 4.885, 15.82], [8.227, 6.58, 13.235], [1.898, 1.491, 19.409], [1.394, 9.201, 15.984]]}, "run_times": ["melt and quench of 2 cells with the learned potential PET-MAD, 64 runs (165 atoms): 2,403 to 6,592 s each on 4 vCPUs (AMD EPYC, Intel Xeon).", "r²SCAN relaxation, 128 runs (165 atoms): 144 to 1,420 s each on 16 vCPUs (AMD EPYC, Intel Xeon).", "HSE06 single point, 4 runs (165 atoms): 436 to 690 s each on 16 vCPUs (AMD EPYC, Intel Xeon)."]}